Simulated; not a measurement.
{"formula": "Y7Ta3O18", "space_group": "P-1", "property": "effective masses", "method": {"name": "r²SCAN without spin–orbit coupling or phonons, as the bare bands' conductivity masses, averaged over each edge's carriers at 300 K", "program": "The DFT code and BoltzTraP2 26.3.1", "known_error": "In our tests against HSE06 with spin–orbit coupling, r²SCAN's mean masses were 8% off for the electrons of 12 semiconductors and 13% off for the holes of nine, which were mostly too light."}, "notes": ["A carrier's mass is the harmonic mean over directions.", "The distance to the next band is the least at one k-point, among the states within 0.1 eV of the edge.", "Values are capped at 50 mₑ. A heavier mass is only rough, and the interpolation's noise can make it far too light.", "Coordinates of k are in the reciprocal axes of the conventional cell.", "The remaining notes are on the crystal's structure and ground state.", "In a wide-gap oxide of Ti, V, Nb, Ta, Mo or W, the gap in r²SCAN is typically 0 to 15% below the measured edge of absorption, by our tests."], "structure": {"cell": {"a": 6.388, "b": 6.382, "c": 18.588, "alpha": 89.93, "beta": 90.02, "gamma": 70.53}, "sites": [["Y", "1a", 0, 0, 0], ["Y", "1g", 0, 0.5, 0.5], ["Y", "2i", -0.0052, 0.0098, 0.3945], ["Y", "2i", -0.0179, 0.017, 0.8012], ["Y", "2i", 0.0316, 0.5038, 0.3015], ["Y", "2i", 0.0347, 0.5016, 0.899], ["Y", "2i", 0.5005, 0.9641, 0.0996], ["Y", "2i", 0.4966, 0.9685, 0.7002], ["Ta", "1e", 0.5, 0.5, 0], ["Ta", "1f", 0.5, 0, 0.5], ["Ta", "2i", 0.4977, 0.5009, 0.4113], ["Ta", "2i", 0.5017, 0.4967, 0.2039], ["O", "2i", 0.1305, 0.1296, 0.0992], ["O", "2i", 0.1301, 0.1282, 0.7052], ["O", "2i", 0.1398, 0.138, 0.3019], ["O", "2i", 0.1362, 0.1375, 0.899], ["O", "2i", 0.1567, 0.623, 0.4061], ["O", "2i", 0.1708, 0.1119, 0.4907], ["O", "2i", 0.1751, 0.5735, 0.1905], ["O", "2i", 0.178, 0.5706, 0.013], ["O", "2i", 0.1797, 0.5715, 0.7854], ["O", "2i", 0.1762, 0.5826, 0.606], ["O", "2i", 0.4037, 0.3695, 0.4987], ["O", "2i", 0.4, 0.8565, 0.5922], ["O", "2i", 0.4185, 0.8254, 0.2121], ["O", "2i", 0.4251, 0.8234, 0.9877], ["O", "2i", 0.4436, 0.8158, 0.8126], ["O", "2i", 0.4349, 0.4369, 0.8987], ["O", "2i", 0.4499, 0.8258, 0.3956], ["O", "2i", 0.4436, 0.4387, 0.3064]], "relaxed_in": "r²SCAN", "starting_structure": "a calculated one from the Materials Project"}, "values": {"electron_mass_mₑ": 1.9, "electron_masses_by_direction_mₑ": {"at 10° from the normal to the ac plane": 0.98, "at 10° from a": 1.7, "along c": "over 50"}, "electron_density_of_states_mass_mₑ": 1.9, "effective_density_of_conduction_states_at_300_K_per_cm3": 6.6e+19, "conduction_bottom_at": "Γ", "distance_to_the_next_conduction_band_eV": 0.23, "hole_mass_mₑ": 2.2, "hole_masses_by_direction_mₑ": {"along [1−10]": 1.1, "along [110]": 2.7, "along c": 14}, "hole_density_of_states_mass_mₑ": 2.2, "effective_density_of_valence_states_at_300_K_per_cm3": 8e+19, "valence_top_at": "zone-boundary point k = (0.5, 0.5, 0)", "distance_to_the_next_valence_band_eV": 0.04}, "ground_state": {"method": "r²SCAN", "program": "dft", "energy_above_hull_meV_per_atom": 30, "magnetic_order": "none"}, "notes_on_the_results": {"notes": ["Electrons, whose edge lies at Γ: 0.98 mₑ at 10° from the normal to the ac plane, 1.67 at 10° from a and 2300 along c, with a harmonic mean of 1.85. Their density-of-states mass, with all bands and valleys, is 1.91 mₑ. At the edge's own wavevector, the next band lies 0.33 eV higher. Among the states within 0.1 eV of the edge, that vertical distance falls to about 0.23 eV."]}, "run_times": {"this_property": ["r²SCAN single point with band energies, 5 runs (56 atoms, 16 k-points): from 45 s (bands at 50 k-points) to 2.4 min (bands at 292 k-points) on 16 vCPUs (AMD EPYC), summing to 9.5 min.", "BoltzTraP2, band interpolation and Boltzmann transport (56 atoms, 10 bands, 561 irreducible k-points): 6 s on 4 vCPUs (Intel Xeon).", "Together these used 2.5 vCPU-hours."]}}